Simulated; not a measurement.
{"material": "amorphous Al₀.₈Si₀.₂O₁.₆ on 4H-SiC", "family": "amorphous insulators on GaN and silicon carbide", "design": {"channel": "4H-SiC", "host": "Al", "guest": "Si", "share": 0.2, "nitrogen": 0}, "what": "one periodic stack of amorphous Al₀.₈Si₀.₂O₁.₆ and 4H-SiC(0001), with two interfaces", "formula": "Al36C120H24O84Si129", "method": "Quenched from the melt with the learned potential PET-MAD, and partly relaxed in r²SCAN with the channel's inner planes held. The barriers use this stack's line-up, HSE06 edges for the channel, and dielectric-dependent PBE0 edges for the vibrating glass. The channel is two mirrored halves, whose backs are capped with hydrogen and face each other across a gap.", "check_against_measurements": {"summary": "Barriers for holes were compared with 18 photoemission values from three groups, mostly of simple oxides on GaN. A change of insulator within one group's values was 0.63 eV off, against 1.03 eV for predicting no change, but among the metal oxides alone it was hardly better than predicting no change. Barriers for electrons failed the same check (1.6 eV off, no better than no change), and oxynitrides, the interface's own dipole and the other properties are unchecked.", "properties": {"barrier for holes": {"bar": "missed, with an error in a change of 0.63 eV, where 0.5 was allowed and predicting no change gives 1.03", "least_change_taken_as_resolved": "0.65 eV"}}, "failed": {"barrier for electrons": "an error in a change of 1.63 eV, against a bar of 0.50 and 1.60 for predicting no change"}}, "known_limit": "Against 12 measured cases on GaN and SiC, ten of this method's conduction edges were within about 0.8 eV, as often high as low. MgO's was about 3 eV too low, and that of an oxide of Al and Ti 1.5 eV too high. So a change in the barrier for electrons between insulators was no better than predicting none.", "caveats": ["By our own rule, a cell is partly crystallised if its cations' strongest Bragg peak is over half a perfect crystal's. Glassy ones have 0.15 to 0.4 of it, and some lie between.", "The hybrid's gaps of these glasses can miss those of real films by about 2 eV either way. Silica's is 9.9 eV against a measured 8.9 (Afanas'ev and Stesmans, 2000), and MgO's barriers on GaN are 2.3 eV for holes and 0.1 for electrons, against a measured 1.2 and 2.8 (Supardan and colleagues, 2019)."], "against_photoemission": "This very pair wasn't compared. In the check's Al₂O₃ on 4H-SiC, the insulator's conduction edge over the channel's valence edge is 0.82 eV below one group's measured value, and the barrier for holes is 0.71 eV above one group's measured value. This design may miss by another amount.", "quench_ps": 13.8, "partly_crystallised": false, "strongest_bragg_peak_of_the_cations": 0.207, "barriers_ev": {"electrons": 1.05, "holes": 3.347}, "r2scan_gap_at_one_k_point_ev": 2.743, "largest_force_left_ev_angstrom": 0.053, "structure_from_learned_potential": {"lattice_angstrom": [[9.228, 5.328, 0.0], [-9.228, 5.328, 0.0], [0.0, 0.0, 44.572]], "sites_fractional": [["Si", 0.9999, 0.5006, 0.6142], ["Si", 0.1659, 0.8338, 0.6149], ["Si", 0.005, 0.0072, 0.615], ["Si", 0.1702, 0.3372, 0.6153], ["Si", 0.3262, 0.668, 0.6158], ["Si", 0.3363, 0.1747, 0.6142], ["Si", 0.5039, 0.5084, 0.6147], ["Si", 0.666, 0.8399, 0.6134], ["Si", 0.5002, 0.0015, 0.6157], ["Si", 0.6636, 0.3393, 0.6169], ["Si", 0.8355, 0.6766, 0.615], ["Si", 0.8393, 0.1729, 0.6148], ["C", 0.1634, 0.667, 0.5996], ["C", 0.3354, 0.0041, 0.6019], ["C", 0.1685, 0.1713, 0.6003], ["C", 0.3346, 0.5044, 0.6016], ["C", 0.4976, 0.8348, 0.6011], ["C", 0.5017, 0.3401, 0.6002], ["C", 0.6678, 0.6743, 0.6003], ["C", 0.8349, 0.0041, 0.6011], ["C", 0.6687, 0.1711, 0.6028], ["C", 0.8334, 0.5044, 0.6023], ["C", 0.0027, 0.8402, 0.6007], ["C", 0.0027, 0.3365, 0.6004], ["Si", 0.1658, 0.6663, 0.5581], ["Si", 0.3337, 0.0006, 0.5589], ["Si", 0.167, 0.1674, 0.5582], ["Si", 0.3333, 0.5005, 0.5589], ["Si", 0.499, 0.8331, 0.5584], ["Si", 0.5004, 0.3346, 0.5584], ["Si", 0.6666, 0.6679, 0.5581], ["Si", 0.8337, 0.0005, 0.5583], ["Si", 0.6668, 0.1676, 0.5592], ["Si", 0.8332, 0.5008, 0.5591], ["Si", 0.0006, 0.8346, 0.5585], ["Si", 0.0006, 0.334, 0.5582], ["C", 0.1667, 0.5, 0.5443], ["C", 0.3333, 0.8333, 0.5443], ["C", 0.1667, 1.0, 0.5443], ["C", 0.3333, 0.3333, 0.5443], ["C", 0.5, 0.6667, 0.5443], ["C", 0.5, 0.1667, 0.5443], ["C", 0.6667, 0.5, 0.5443], ["C", 0.8333, 0.8333, 0.5443], ["C", 0.6667, 1.0, 0.5443], ["C", 0.8333, 0.3333, 0.5443], ["C", 0.0, 0.6667, 0.5443], ["C", 0.0, 0.1667, 0.5443], ["Si", 0.1667, 0.5, 0.5019], ["Si", 0.3333, 0.8333, 0.5019], ["Si", 0.1667, 1.0, 0.5019], ["Si", 0.3333, 0.3333, 0.5019], ["Si", 0.5, 0.6667, 0.5019], ["Si", 0.5, 0.1667, 0.5019], ["Si", 0.6667, 0.5, 0.5019], ["Si", 0.8333, 0.8333, 0.5019], ["Si", 0.6667, 1.0, 0.5019], ["Si", 0.8333, 0.3333, 0.5019], ["Si", 0.0, 0.6667, 0.5019], ["Si", 0.0, 0.1667, 0.5019], ["C", 0.1667, 0.6667, 0.4877], ["C", 0.3333, 0.0, 0.4877], ["C", 0.1667, 0.1667, 0.4877], ["C", 0.3333, 0.5, 0.4877], ["C", 0.5, 0.8333, 0.4877], ["C", 0.5, 0.3333, 0.4877], ["C", 0.6667, 0.6667, 0.4877], ["C", 0.8333, 0.0, 0.4877], ["C", 0.6667, 0.1667, 0.4877], ["C", 0.8333, 0.5, 0.4877], ["C", 0.0, 0.8333, 0.4877], ["C", 0.0, 0.3333, 0.4877], ["Si", 0.1667, 0.6667, 0.4454], ["Si", 0.3333, 0.0, 0.4454], ["Si", 0.1667, 0.1667, 0.4454], ["Si", 0.3333, 0.5, 0.4454], ["Si", 0.5, 0.8333, 0.4454], ["Si", 0.5, 0.3333, 0.4454], ["Si", 0.6667, 0.6667, 0.4454], ["Si", 0.8333, 0.0, 0.4454], ["Si", 0.6667, 0.1667, 0.4454], ["Si", 0.8333, 0.5, 0.4454], ["Si", 0.0, 0.8333, 0.4454], ["Si", 0.0, 0.3333, 0.4454], ["C", 1.0, 0.5, 0.4314], ["C", 0.1667, 0.8333, 0.4314], ["C", 0.0, 0.0, 0.4314], ["C", 0.1667, 0.3333, 0.4314], ["C", 0.3333, 0.6667, 0.4314], ["C", 0.3333, 0.1667, 0.4314], ["C", 0.5, 0.5, 0.4314], ["C", 0.6667, 0.8333, 0.4314], ["C", 0.5, 1.0, 0.4314], ["C", 0.6667, 0.3333, 0.4314], ["C", 0.8333, 0.6667, 0.4314], ["C", 0.8333, 0.1667, 0.4314], ["Si", 1.0, 0.5, 0.3889], ["Si", 0.1667, 0.8333, 0.3889], ["Si", 0.0, 0.0, 0.3889], ["Si", 0.1667, 0.3333, 0.3889], ["Si", 0.3333, 0.6667, 0.3889], ["Si", 0.3333, 0.1667, 0.3889], ["Si", 0.5, 0.5, 0.3889], ["Si", 0.6667, 0.8333, 0.3889], ["Si", 0.5, 1.0, 0.3889], ["Si", 0.6667, 0.3333, 0.3889], ["Si", 0.8333, 0.6667, 0.3889], ["Si", 0.8333, 0.1667, 0.3889], ["C", 0.1667, 0.6667, 0.3747], ["C", 0.3333, 0.0, 0.3747], ["C", 0.1667, 0.1667, 0.3747], ["C", 0.3333, 0.5, 0.3747], ["C", 0.5, 0.8333, 0.3747], ["C", 0.5, 0.3333, 0.3747], ["C", 0.6667, 0.6667, 0.3747], ["C", 0.8333, 0.0, 0.3747], ["C", 0.6667, 0.1667, 0.3747], ["C", 0.8333, 0.5, 0.3747], ["C", 0.0, 0.8333, 0.3747], ["C", 0.0, 0.3333, 0.3747], ["H", 0.1667, 0.6667, 0.3507], ["H", 0.3333, 0.0, 0.3507], ["H", 0.1667, 0.1667, 0.3507], ["H", 0.3333, 0.5, 0.3507], ["H", 0.5, 0.8333, 0.3507], ["H", 0.5, 0.3333, 0.3507], ["H", 0.6667, 0.6667, 0.3507], ["H", 0.8333, 0.0, 0.3507], ["H", 0.6667, 0.1667, 0.3507], ["H", 0.8333, 0.5, 0.3507], ["H", 0.0, 0.8333, 0.3507], ["H", 0.0, 0.3333, 0.3507], ["Si", 0.0049, 0.5006, 0.0011], ["Si", 0.1697, 0.8296, 0.9983], ["Si", 0.9992, 0.9975, 0.999], ["Si", 0.1674, 0.3328, 0.0033], ["Si", 0.3338, 0.6647, 0.0008], ["Si", 0.3349, 0.1698, 0.9987], ["Si", 0.5045, 0.5042, 0.9999], ["Si", 0.6669, 0.8445, 0.997], ["Si", 0.4998, 0.0008, 0.9994], ["Si", 0.667, 0.3297, 0.9995], ["Si", 0.8323, 0.6658, 0.9978], ["Si", 0.8378, 0.1746, 0.0013], ["C", 0.1695, 0.6664, 0.015], ["C", 0.3336, 0.0019, 0.0126], ["C", 0.1673, 0.1648, 0.014], ["C", 0.3378, 0.5007, 0.0147], ["C", 0.4992, 0.834, 0.0134], ["C", 0.5022, 0.3362, 0.0134], ["C", 0.6686, 0.6739, 0.0122], ["C", 0.8341, 0.0026, 0.0133], ["C", 0.6655, 0.1649, 0.0146], ["C", 0.8347, 0.4995, 0.0129], ["C", 0.0012, 0.8305, 0.0126], ["C", 0.0039, 0.3367, 0.0164], ["Si", 0.1671, 0.6668, 0.0568], ["Si", 0.3332, 0.0004, 0.0557], ["Si", 0.1667, 0.1656, 0.0565], ["Si", 0.3346, 0.5005, 0.057], ["Si", 0.5003, 0.8337, 0.0561], ["Si", 0.5002, 0.3338, 0.0561], ["Si", 0.6672, 0.6688, 0.0556], ["Si", 0.833, 0.9998, 0.0559], ["Si", 0.6661, 0.1662, 0.0566], ["Si", 0.8336, 0.5001, 0.0559], ["Si", 0.0001, 0.8323, 0.0555], ["Si", 0.0004, 0.334, 0.0576], ["C", 0.1667, 0.5, 0.0705], ["C", 0.3333, 0.8333, 0.0705], ["C", 0.1667, 1.0, 0.0705], ["C", 0.3333, 0.3333, 0.0705], ["C", 0.5, 0.6667, 0.0705], ["C", 0.5, 0.1667, 0.0705], ["C", 0.6667, 0.5, 0.0705], ["C", 0.8333, 0.8333, 0.0705], ["C", 0.6667, 1.0, 0.0705], ["C", 0.8333, 0.3333, 0.0705], ["C", 0.0, 0.6667, 0.0705], ["C", 0.0, 0.1667, 0.0705], ["Si", 0.1667, 0.5, 0.113], ["Si", 0.3333, 0.8333, 0.113], ["Si", 0.1667, 1.0, 0.113], ["Si", 0.3333, 0.3333, 0.113], ["Si", 0.5, 0.6667, 0.113], ["Si", 0.5, 0.1667, 0.113], ["Si", 0.6667, 0.5, 0.113], ["Si", 0.8333, 0.8333, 0.113], ["Si", 0.6667, 1.0, 0.113], ["Si", 0.8333, 0.3333, 0.113], ["Si", 0.0, 0.6667, 0.113], ["Si", 0.0, 0.1667, 0.113], ["C", 0.1667, 0.6667, 0.1271], ["C", 0.3333, 0.0, 0.1271], ["C", 0.1667, 0.1667, 0.1271], ["C", 0.3333, 0.5, 0.1271], ["C", 0.5, 0.8333, 0.1271], ["C", 0.5, 0.3333, 0.1271], ["C", 0.6667, 0.6667, 0.1271], ["C", 0.8333, 0.0, 0.1271], ["C", 0.6667, 0.1667, 0.1271], ["C", 0.8333, 0.5, 0.1271], ["C", 0.0, 0.8333, 0.1271], ["C", 0.0, 0.3333, 0.1271], ["Si", 0.1667, 0.6667, 0.1695], ["Si", 0.3333, 0.0, 0.1695], ["Si", 0.1667, 0.1667, 0.1695], ["Si", 0.3333, 0.5, 0.1695], ["Si", 0.5, 0.8333, 0.1695], ["Si", 0.5, 0.3333, 0.1695], ["Si", 0.6667, 0.6667, 0.1695], ["Si", 0.8333, 0.0, 0.1695], ["Si", 0.6667, 0.1667, 0.1695], ["Si", 0.8333, 0.5, 0.1695], ["Si", 0.0, 0.8333, 0.1695], ["Si", 0.0, 0.3333, 0.1695], ["C", 1.0, 0.5, 0.1835], ["C", 0.1667, 0.8333, 0.1835], ["C", 0.0, 0.0, 0.1835], ["C", 0.1667, 0.3333, 0.1835], ["C", 0.3333, 0.6667, 0.1835], ["C", 0.3333, 0.1667, 0.1835], ["C", 0.5, 0.5, 0.1835], ["C", 0.6667, 0.8333, 0.1835], ["C", 0.5, 1.0, 0.1835], ["C", 0.6667, 0.3333, 0.1835], ["C", 0.8333, 0.6667, 0.1835], ["C", 0.8333, 0.1667, 0.1835], ["Si", 1.0, 0.5, 0.226], ["Si", 0.1667, 0.8333, 0.226], ["Si", 0.0, 0.0, 0.226], ["Si", 0.1667, 0.3333, 0.226], ["Si", 0.3333, 0.6667, 0.226], ["Si", 0.3333, 0.1667, 0.226], ["Si", 0.5, 0.5, 0.226], ["Si", 0.6667, 0.8333, 0.226], ["Si", 0.5, 1.0, 0.226], ["Si", 0.6667, 0.3333, 0.226], ["Si", 0.8333, 0.6667, 0.226], ["Si", 0.8333, 0.1667, 0.226], ["C", 0.1667, 0.6667, 0.2401], ["C", 0.3333, 0.0, 0.2401], ["C", 0.1667, 0.1667, 0.2401], ["C", 0.3333, 0.5, 0.2401], ["C", 0.5, 0.8333, 0.2401], ["C", 0.5, 0.3333, 0.2401], ["C", 0.6667, 0.6667, 0.2401], ["C", 0.8333, 0.0, 0.2401], ["C", 0.6667, 0.1667, 0.2401], ["C", 0.8333, 0.5, 0.2401], ["C", 0.0, 0.8333, 0.2401], ["C", 0.0, 0.3333, 0.2401], ["H", 0.1667, 0.6667, 0.2641], ["H", 0.3333, 0.0, 0.2641], ["H", 0.1667, 0.1667, 0.2641], ["H", 0.3333, 0.5, 0.2641], ["H", 0.5, 0.8333, 0.2641], ["H", 0.5, 0.3333, 0.2641], ["H", 0.6667, 0.6667, 0.2641], ["H", 0.8333, 0.0, 0.2641], ["H", 0.6667, 0.1667, 0.2641], ["H", 0.8333, 0.5, 0.2641], ["H", 0.0, 0.8333, 0.2641], ["H", 0.0, 0.3333, 0.2641], ["Al", 0.0001, 0.5447, 0.7258], ["O", 0.8389, 0.5424, 0.7449], ["Al", 0.3232, 0.4782, 0.9452], ["O", 0.0328, 0.0288, 0.8457], ["O", 0.1635, 0.5652, 0.7038], ["Al", 0.0174, 0.3384, 0.6728], ["O", 0.8108, 0.8639, 0.6977], ["Al", 0.2993, 0.5985, 0.8419], ["O", 0.8773, 0.0519, 0.7498], ["O", 0.502, 0.9962, 0.9623], ["O", 0.047, 0.2707, 0.8714], ["Si", 0.125, 0.8588, 0.7141], ["O", 0.7219, 0.1872, 0.7571], ["O", 0.9938, 0.988, 0.9634], ["O", 0.3325, 0.3475, 0.9163], ["Al", 0.8958, 0.5302, 0.9026], ["O", 0.6868, 0.1339, 0.8111], ["O", 0.6412, 0.5404, 0.6985], ["O", 0.5251, 0.5247, 0.6516], ["O", 0.1957, 0.482, 0.919], ["O", 0.8791, 0.3503, 0.9133], ["O", 0.3139, 0.0956, 0.7519], ["Al", 0.6785, 0.5423, 0.7361], ["O", 0.2337, 0.5653, 0.8041], ["Al", 0.6784, 0.2683, 0.9279], ["O", 0.084, 0.6508, 0.9104], ["O", 0.2123, 0.0394, 0.8079], ["O", 0.5063, 0.9859, 0.6528], ["Al", 0.8855, 0.8747, 0.8245], ["O", 0.7012, 0.0544, 0.6958], ["Al", 0.1935, 0.1616, 0.6773], ["Si", 0.6534, 0.1175, 0.8471], ["Al", 0.8759, 0.188, 0.8967], ["O", 0.8075, 0.6494, 0.9618], ["O", 0.0124, 0.0322, 0.6519], ["O", 0.6982, 0.711, 0.7501], ["Al", 0.0084, 0.0309, 0.9262], ["O", 0.4991, 0.5106, 0.9611], ["O", 0.1624, 0.3308, 0.6525], ["Al", 0.5556, 0.6068, 0.8453], ["O", 0.5358, 0.5768, 0.803], ["O", 0.3531, 0.2948, 0.6996], ["O", 0.7518, 0.7577, 0.8525], ["O", 0.4885, 0.7322, 0.8479], ["Al", 0.6986, 0.6918, 0.6743], ["Si", 0.1582, 0.3864, 0.7905], ["O", 0.7936, 0.1161, 0.8609], ["O", 0.4708, 0.8319, 0.9127], ["O", 0.8671, 0.1793, 0.6521], ["O", 0.4863, 0.7872, 0.6977], ["O", 0.0289, 0.502, 0.9638], ["O", 0.6846, 0.097, 0.9186], ["O", 0.0097, 0.4878, 0.6523], ["O", 0.0037, 0.8413, 0.7426], ["O", 0.335, 0.4719, 0.8592], ["Al", 0.9654, 0.1578, 0.8388], ["O", 0.4844, 0.215, 0.7954], ["O", 0.9134, 0.7179, 0.8931], ["O", 0.9265, 0.5415, 0.8611], ["O", 0.6436, 0.3417, 0.6527], ["Al", 0.0101, 0.3372, 0.945], ["O", 0.9135, 0.7608, 0.8017], ["O", 0.341, 0.1827, 0.9619], ["Al", 0.4594, 0.3861, 0.7913], ["O", 0.3288, 0.1884, 0.8567], ["Al", 0.8735, 0.0322, 0.676], ["Al", 0.3291, 0.7159, 0.7185], ["Si", 0.7968, 0.7709, 0.8897], ["O", 0.1703, 0.345, 0.9666], ["O", 0.6586, 0.2701, 0.8575], ["Al", 0.6642, 0.56, 0.9368], ["O", 0.0897, 0.6452, 0.7623], ["Si", 0.5742, 0.9195, 0.6758], ["O", 0.5006, 0.9953, 0.8581], ["O", 0.1786, 0.0663, 0.9134], ["O", 0.2482, 0.7021, 0.8634], ["O", 0.6474, 0.6603, 0.9069], ["O", 0.098, 0.3707, 0.7564], ["O", 0.3247, 0.6432, 0.9632], ["O", 0.7119, 0.4486, 0.9142], ["O", 0.1515, 0.0026, 0.698], ["O", 0.4787, 0.2108, 0.9093], ["O", 0.272, 0.8479, 0.7208], ["Al", 0.6724, 0.2623, 0.7881], ["O", 0.3367, 0.9006, 0.7873], ["Al", 0.5484, 0.7028, 0.7722], ["Si", 0.1937, 0.0398, 0.8444], ["O", 0.1823, 0.8056, 0.9629], ["Al", 0.4356, 0.8267, 0.8742], ["Al", 0.952, 0.6925, 0.7705], ["O", 0.0249, 0.6909, 0.6995], ["Al", 0.0906, 0.723, 0.8736], ["O", 0.6038, 0.8764, 0.7797], ["Al", 0.7062, 0.2059, 0.7168], ["Al", 0.5021, 0.2827, 0.8712], ["Al", 0.2669, 0.718, 0.7783], ["Al", 0.8542, 0.8796, 0.7365], ["O", 0.7613, 0.4344, 0.803], ["O", 0.2801, 0.3404, 0.792], ["O", 0.1672, 0.8925, 0.8584], ["O", 0.9985, 0.1905, 0.9235], ["Al", 0.2138, 0.3746, 0.8893], ["O", 0.8522, 0.0108, 0.811], ["O", 0.8286, 0.6985, 0.6504], ["Si", 0.5814, 0.9434, 0.9378], ["O", 0.3746, 0.6721, 0.7541], ["O", 0.575, 0.2538, 0.7112], ["O", 0.0231, 0.1881, 0.6976], ["Si", 0.3337, 0.0506, 0.7852], ["Al", 0.1753, 0.6573, 0.9433], ["Al", 0.5197, 0.3719, 0.6748], ["O", 0.6537, 0.317, 0.9636], ["O", 0.6697, 0.8582, 0.6532], ["Al", 0.7627, 0.4585, 0.8413], ["O", 0.6557, 0.8708, 0.9599], ["O", 0.3022, 0.6695, 0.6514], ["Al", 0.7519, 0.0424, 0.7826], ["O", 0.8546, 0.2129, 0.9664], ["O", 0.1578, 0.8139, 0.6505], ["O", 0.8635, 0.935, 0.9011], ["O", 0.0236, 0.2948, 0.8118], ["O", 0.5965, 0.4615, 0.8528], ["Al", 0.4224, 0.2423, 0.7296], ["Si", 0.3287, 0.1916, 0.9259], ["Al", 0.9792, 0.2306, 0.7338], ["O", 0.5195, 0.4049, 0.7535], ["O", 0.9049, 0.3394, 0.7116], ["O", 0.3379, 0.1963, 0.6505], ["Al", 0.1435, 0.6627, 0.6697]]}, "structure_after_r2scan": {"lattice_angstrom": [[9.228, 5.328, 0.0], [-9.228, 5.328, 0.0], [0.0, 0.0, 44.572]], "sites_fractional": [["Si", 0.9974, 0.496, 0.6141], ["Si", 0.1637, 0.8296, 0.6151], ["Si", 0.0036, 0.0031, 0.6146], ["Si", 0.1685, 0.3343, 0.6154], ["Si", 0.325, 0.6648, 0.6156], ["Si", 0.3337, 0.1715, 0.614], ["Si", 0.5018, 0.506, 0.6142], ["Si", 0.6656, 0.8371, 0.6131], ["Si", 0.4994, 0.9982, 0.6161], ["Si", 0.6603, 0.3347, 0.6171], ["Si", 0.834, 0.6718, 0.6149], ["Si", 0.8381, 0.1695, 0.6151], ["C", 0.1618, 0.6638, 0.5997], ["C", 0.3339, 0.001, 0.6025], ["C", 0.1667, 0.1683, 0.6002], ["C", 0.333, 0.5018, 0.6015], ["C", 0.4967, 0.8321, 0.6012], ["C", 0.4995, 0.3372, 0.6002], ["C", 0.667, 0.6715, 0.6002], ["C", 0.8342, 0.0015, 0.6011], ["C", 0.6674, 0.168, 0.6032], ["C", 0.8311, 0.5001, 0.6024], ["C", 0.0012, 0.8363, 0.6008], ["C", 0.001, 0.3331, 0.6004], ["Si", 0.1654, 0.6657, 0.5581], ["Si", 0.3336, 1.0, 0.559], ["Si", 0.1667, 0.167, 0.5582], ["Si", 0.3329, 0.5, 0.5587], ["Si", 0.4989, 0.8326, 0.5585], ["Si", 0.5, 0.3341, 0.5583], ["Si", 0.6665, 0.6675, 0.5581], ["Si", 0.8337, 0.0002, 0.5583], ["Si", 0.6668, 0.1671, 0.5593], ["Si", 0.8329, 0.4999, 0.5591], ["Si", 0.0004, 0.8339, 0.5585], ["Si", 0.0003, 0.3333, 0.5582], ["C", 0.1667, 0.5, 0.5443], ["C", 0.3333, 0.8333, 0.5443], ["C", 0.1667, 1.0, 0.5443], ["C", 0.3333, 0.3333, 0.5443], ["C", 0.5, 0.6667, 0.5443], ["C", 0.5, 0.1667, 0.5443], ["C", 0.6667, 0.5, 0.5443], ["C", 0.8333, 0.8333, 0.5443], ["C", 0.6667, 1.0, 0.5443], ["C", 0.8333, 0.3333, 0.5443], ["C", 0.0, 0.6667, 0.5443], ["C", 0.0, 0.1667, 0.5443], ["Si", 0.1667, 0.5, 0.5019], ["Si", 0.3333, 0.8333, 0.5019], ["Si", 0.1667, 1.0, 0.5019], ["Si", 0.3333, 0.3333, 0.5019], ["Si", 0.5, 0.6667, 0.5019], ["Si", 0.5, 0.1667, 0.5019], ["Si", 0.6667, 0.5, 0.5019], ["Si", 0.8333, 0.8333, 0.5019], ["Si", 0.6667, 1.0, 0.5019], ["Si", 0.8333, 0.3333, 0.5019], ["Si", 0.0, 0.6667, 0.5019], ["Si", 0.0, 0.1667, 0.5019], ["C", 0.1667, 0.6667, 0.4877], ["C", 0.3333, 0.0, 0.4877], ["C", 0.1667, 0.1667, 0.4877], ["C", 0.3333, 0.5, 0.4877], ["C", 0.5, 0.8333, 0.4877], ["C", 0.5, 0.3333, 0.4877], ["C", 0.6667, 0.6667, 0.4877], ["C", 0.8333, 0.0, 0.4877], ["C", 0.6667, 0.1667, 0.4877], ["C", 0.8333, 0.5, 0.4877], ["C", 0.0, 0.8333, 0.4877], ["C", 0.0, 0.3333, 0.4877], ["Si", 0.1667, 0.6667, 0.4454], ["Si", 0.3333, 0.0, 0.4454], ["Si", 0.1667, 0.1667, 0.4454], ["Si", 0.3333, 0.5, 0.4454], ["Si", 0.5, 0.8333, 0.4454], ["Si", 0.5, 0.3333, 0.4454], ["Si", 0.6667, 0.6667, 0.4454], ["Si", 0.8333, 0.0, 0.4454], ["Si", 0.6667, 0.1667, 0.4454], ["Si", 0.8333, 0.5, 0.4454], ["Si", 0.0, 0.8333, 0.4454], ["Si", 0.0, 0.3333, 0.4454], ["C", 1.0, 0.5, 0.4314], ["C", 0.1667, 0.8333, 0.4314], ["C", 0.0, 0.0, 0.4314], ["C", 0.1667, 0.3333, 0.4314], ["C", 0.3333, 0.6667, 0.4314], ["C", 0.3333, 0.1667, 0.4314], ["C", 0.5, 0.5, 0.4314], ["C", 0.6667, 0.8333, 0.4314], ["C", 0.5, 1.0, 0.4314], ["C", 0.6667, 0.3333, 0.4314], ["C", 0.8333, 0.6667, 0.4314], ["C", 0.8333, 0.1667, 0.4314], ["Si", 1.0, 0.5, 0.3889], ["Si", 0.1667, 0.8333, 0.3889], ["Si", 0.0, 0.0, 0.3889], ["Si", 0.1667, 0.3333, 0.3889], ["Si", 0.3333, 0.6667, 0.3889], ["Si", 0.3333, 0.1667, 0.3889], ["Si", 0.5, 0.5, 0.3889], ["Si", 0.6667, 0.8333, 0.3889], ["Si", 0.5, 1.0, 0.3889], ["Si", 0.6667, 0.3333, 0.3889], ["Si", 0.8333, 0.6667, 0.3889], ["Si", 0.8333, 0.1667, 0.3889], ["C", 0.1667, 0.6667, 0.3747], ["C", 0.3333, 0.0, 0.3747], ["C", 0.1667, 0.1667, 0.3747], ["C", 0.3333, 0.5, 0.3747], ["C", 0.5, 0.8333, 0.3747], ["C", 0.5, 0.3333, 0.3747], ["C", 0.6667, 0.6667, 0.3747], ["C", 0.8333, 0.0, 0.3747], ["C", 0.6667, 0.1667, 0.3747], ["C", 0.8333, 0.5, 0.3747], ["C", 0.0, 0.8333, 0.3747], ["C", 0.0, 0.3333, 0.3747], ["H", 0.1667, 0.6667, 0.3507], ["H", 0.3333, 0.0, 0.3507], ["H", 0.1667, 0.1667, 0.3507], ["H", 0.3333, 0.5, 0.3507], ["H", 0.5, 0.8333, 0.3507], ["H", 0.5, 0.3333, 0.3507], ["H", 0.6667, 0.6667, 0.3507], ["H", 0.8333, 0.0, 0.3507], ["H", 0.6667, 0.1667, 0.3507], ["H", 0.8333, 0.5, 0.3507], ["H", 0.0, 0.8333, 0.3507], ["H", 0.0, 0.3333, 0.3507], ["Si", 0.0028, 0.4972, 0.0011], ["Si", 0.1675, 0.8279, 0.9987], ["Si", 0.9981, 0.994, 0.9993], ["Si", 0.1662, 0.3297, 0.0034], ["Si", 0.3322, 0.6617, 0.0007], ["Si", 0.3336, 0.1664, 0.9992], ["Si", 0.5026, 0.5008, 0.0001], ["Si", 0.6661, 0.8405, 0.9974], ["Si", 0.4989, 0.9976, 0.9994], ["Si", 0.6652, 0.327, 0.9999], ["Si", 0.8305, 0.6624, 0.9979], ["Si", 0.8364, 0.1723, 0.001], ["C", 0.1679, 0.664, 0.0148], ["C", 0.3329, 0.9992, 0.0126], ["C", 0.1661, 0.162, 0.014], ["C", 0.3363, 0.4983, 0.0146], ["C", 0.4979, 0.831, 0.0133], ["C", 0.5007, 0.3335, 0.0135], ["C", 0.6671, 0.6709, 0.0122], ["C", 0.8334, 0.0007, 0.013], ["C", 0.6644, 0.1623, 0.0145], ["C", 0.8333, 0.4968, 0.013], ["C", 0.9992, 0.8276, 0.0129], ["C", 0.0027, 0.3338, 0.0163], ["Si", 0.1668, 0.6662, 0.0567], ["Si", 0.3331, 0.9999, 0.0558], ["Si", 0.1664, 0.1651, 0.0564], ["Si", 0.3344, 0.5001, 0.0569], ["Si", 0.4998, 0.833, 0.0561], ["Si", 0.5, 0.3334, 0.0562], ["Si", 0.6669, 0.6682, 0.0556], ["Si", 0.8328, 0.9996, 0.0558], ["Si", 0.6659, 0.1656, 0.0565], ["Si", 0.8336, 0.4996, 0.0559], ["Si", 0.9997, 0.8316, 0.0556], ["Si", 0.0002, 0.3335, 0.0575], ["C", 0.1667, 0.5, 0.0705], ["C", 0.3333, 0.8333, 0.0705], ["C", 0.1667, 1.0, 0.0705], ["C", 0.3333, 0.3333, 0.0705], ["C", 0.5, 0.6667, 0.0705], ["C", 0.5, 0.1667, 0.0705], ["C", 0.6667, 0.5, 0.0705], ["C", 0.8333, 0.8333, 0.0705], ["C", 0.6667, 1.0, 0.0705], ["C", 0.8333, 0.3333, 0.0705], ["C", 0.0, 0.6667, 0.0705], ["C", 0.0, 0.1667, 0.0705], ["Si", 0.1667, 0.5, 0.113], ["Si", 0.3333, 0.8333, 0.113], ["Si", 0.1667, 1.0, 0.113], ["Si", 0.3333, 0.3333, 0.113], ["Si", 0.5, 0.6667, 0.113], ["Si", 0.5, 0.1667, 0.113], ["Si", 0.6667, 0.5, 0.113], ["Si", 0.8333, 0.8333, 0.113], ["Si", 0.6667, 1.0, 0.113], ["Si", 0.8333, 0.3333, 0.113], ["Si", 0.0, 0.6667, 0.113], ["Si", 0.0, 0.1667, 0.113], ["C", 0.1667, 0.6667, 0.1271], ["C", 0.3333, 0.0, 0.1271], ["C", 0.1667, 0.1667, 0.1271], ["C", 0.3333, 0.5, 0.1271], ["C", 0.5, 0.8333, 0.1271], ["C", 0.5, 0.3333, 0.1271], ["C", 0.6667, 0.6667, 0.1271], ["C", 0.8333, 0.0, 0.1271], ["C", 0.6667, 0.1667, 0.1271], ["C", 0.8333, 0.5, 0.1271], ["C", 0.0, 0.8333, 0.1271], ["C", 0.0, 0.3333, 0.1271], ["Si", 0.1667, 0.6667, 0.1695], ["Si", 0.3333, 0.0, 0.1695], ["Si", 0.1667, 0.1667, 0.1695], ["Si", 0.3333, 0.5, 0.1695], ["Si", 0.5, 0.8333, 0.1695], ["Si", 0.5, 0.3333, 0.1695], ["Si", 0.6667, 0.6667, 0.1695], ["Si", 0.8333, 0.0, 0.1695], ["Si", 0.6667, 0.1667, 0.1695], ["Si", 0.8333, 0.5, 0.1695], ["Si", 0.0, 0.8333, 0.1695], ["Si", 0.0, 0.3333, 0.1695], ["C", 1.0, 0.5, 0.1835], ["C", 0.1667, 0.8333, 0.1835], ["C", 0.0, 0.0, 0.1835], ["C", 0.1667, 0.3333, 0.1835], ["C", 0.3333, 0.6667, 0.1835], ["C", 0.3333, 0.1667, 0.1835], ["C", 0.5, 0.5, 0.1835], ["C", 0.6667, 0.8333, 0.1835], ["C", 0.5, 1.0, 0.1835], ["C", 0.6667, 0.3333, 0.1835], ["C", 0.8333, 0.6667, 0.1835], ["C", 0.8333, 0.1667, 0.1835], ["Si", 1.0, 0.5, 0.226], ["Si", 0.1667, 0.8333, 0.226], ["Si", 0.0, 0.0, 0.226], ["Si", 0.1667, 0.3333, 0.226], ["Si", 0.3333, 0.6667, 0.226], ["Si", 0.3333, 0.1667, 0.226], ["Si", 0.5, 0.5, 0.226], ["Si", 0.6667, 0.8333, 0.226], ["Si", 0.5, 1.0, 0.226], ["Si", 0.6667, 0.3333, 0.226], ["Si", 0.8333, 0.6667, 0.226], ["Si", 0.8333, 0.1667, 0.226], ["C", 0.1667, 0.6667, 0.2401], ["C", 0.3333, 0.0, 0.2401], ["C", 0.1667, 0.1667, 0.2401], ["C", 0.3333, 0.5, 0.2401], ["C", 0.5, 0.8333, 0.2401], ["C", 0.5, 0.3333, 0.2401], ["C", 0.6667, 0.6667, 0.2401], ["C", 0.8333, 0.0, 0.2401], ["C", 0.6667, 0.1667, 0.2401], ["C", 0.8333, 0.5, 0.2401], ["C", 0.0, 0.8333, 0.2401], ["C", 0.0, 0.3333, 0.2401], ["H", 0.1667, 0.6667, 0.2641], ["H", 0.3333, 0.0, 0.2641], ["H", 0.1667, 0.1667, 0.2641], ["H", 0.3333, 0.5, 0.2641], ["H", 0.5, 0.8333, 0.2641], ["H", 0.5, 0.3333, 0.2641], ["H", 0.6667, 0.6667, 0.2641], ["H", 0.8333, 0.0, 0.2641], ["H", 0.6667, 0.1667, 0.2641], ["H", 0.8333, 0.5, 0.2641], ["H", 0.0, 0.8333, 0.2641], ["H", 0.0, 0.3333, 0.2641], ["Al", 0.9966, 0.5257, 0.7253], ["O", 0.8354, 0.5224, 0.7441], ["Al", 0.3213, 0.4716, 0.9449], ["O", 0.0344, 0.0097, 0.8455], ["O", 0.1587, 0.5448, 0.7027], ["Al", 0.0185, 0.3318, 0.673], ["O", 0.8077, 0.8475, 0.6972], ["Al", 0.3002, 0.5789, 0.8418], ["O", 0.8792, 0.031, 0.7498], ["O", 0.5014, 0.9905, 0.9621], ["O", 0.0451, 0.2477, 0.872], ["Si", 0.1208, 0.8399, 0.7135], ["O", 0.73, 0.1668, 0.758], ["O", 0.9927, 0.9784, 0.9638], ["O", 0.3339, 0.3367, 0.9165], ["Al", 0.8961, 0.5184, 0.9026], ["O", 0.6835, 0.1118, 0.8114], ["O", 0.6321, 0.5209, 0.698], ["O", 0.5209, 0.5212, 0.6513], ["O", 0.1916, 0.4636, 0.9181], ["O", 0.8812, 0.3392, 0.913], ["O", 0.3077, 0.0743, 0.7517], ["Al", 0.6731, 0.5191, 0.7353], ["O", 0.2341, 0.5458, 0.8038], ["Al", 0.6857, 0.2593, 0.9296], ["O", 0.086, 0.6389, 0.9105], ["O", 0.2129, 0.0181, 0.808], ["O", 0.506, 0.9794, 0.6533], ["Al", 0.8868, 0.8563, 0.8244], ["O", 0.7027, 0.0387, 0.696], ["Al", 0.1861, 0.1446, 0.6779], ["Si", 0.6517, 0.0986, 0.8473], ["Al", 0.8752, 0.1738, 0.897], ["O", 0.8046, 0.6414, 0.9619], ["O", 0.0112, 0.0233, 0.6518], ["O", 0.6963, 0.6894, 0.7495], ["Al", 0.0071, 0.0186, 0.9266], ["O", 0.496, 0.5037, 0.9612], ["O", 0.1614, 0.3275, 0.6524], ["Al", 0.559, 0.5898, 0.845], ["O", 0.5351, 0.5573, 0.8028], ["O", 0.3503, 0.2763, 0.7002], ["O", 0.7529, 0.741, 0.8525], ["O", 0.4886, 0.7115, 0.8486], ["Al", 0.6947, 0.6749, 0.6744], ["Si", 0.1579, 0.3652, 0.7911], ["O", 0.7923, 0.0987, 0.8613], ["O", 0.4708, 0.8211, 0.9129], ["O", 0.8673, 0.1727, 0.6524], ["O", 0.4861, 0.7745, 0.697], ["O", 0.0271, 0.4968, 0.9637], ["O", 0.6843, 0.0864, 0.9187], ["O", 0.0061, 0.4796, 0.6521], ["O", 0.0005, 0.8203, 0.7421], ["O", 0.331, 0.4496, 0.8587], ["Al", 0.9643, 0.1372, 0.8394], ["O", 0.4839, 0.1936, 0.7944], ["O", 0.9132, 0.7018, 0.8929], ["O", 0.9274, 0.5247, 0.8611], ["O", 0.633, 0.332, 0.6528], ["Al", 0.0121, 0.3309, 0.9446], ["O", 0.9122, 0.7401, 0.8015], ["O", 0.3387, 0.1759, 0.9624], ["Al", 0.4584, 0.366, 0.7913], ["O", 0.3316, 0.1698, 0.8562], ["Al", 0.869, 0.0186, 0.6756], ["Al", 0.3268, 0.6953, 0.7172], ["Si", 0.7967, 0.7549, 0.8897], ["O", 0.1694, 0.3405, 0.9666], ["O", 0.6575, 0.2515, 0.8576], ["Al", 0.6616, 0.545, 0.9373], ["O", 0.0863, 0.6236, 0.7619], ["Si", 0.5728, 0.9084, 0.6754], ["O", 0.4988, 0.975, 0.8579], ["O", 0.178, 0.0563, 0.9136], ["O", 0.2481, 0.6826, 0.8629], ["O", 0.6468, 0.6443, 0.9068], ["O", 0.0986, 0.3488, 0.757], ["O", 0.3198, 0.6379, 0.9628], ["O", 0.7133, 0.4358, 0.9145], ["O", 0.1474, 0.9847, 0.6978], ["O", 0.4766, 0.1974, 0.9098], ["O", 0.2673, 0.8264, 0.7191], ["Al", 0.6722, 0.2405, 0.7881], ["O", 0.3343, 0.8787, 0.7863], ["Al", 0.5472, 0.6818, 0.7715], ["Si", 0.1955, 0.0213, 0.8443], ["O", 0.1773, 0.8046, 0.9631], ["Al", 0.4349, 0.8077, 0.8744], ["Al", 0.9481, 0.671, 0.7701], ["O", 0.02, 0.672, 0.699], ["Al", 0.0926, 0.7044, 0.8731], ["O", 0.6051, 0.8553, 0.7794], ["Al", 0.7088, 0.1861, 0.7181], ["Al", 0.5024, 0.2658, 0.8717], ["Al", 0.2641, 0.6956, 0.7776], ["Al", 0.8509, 0.8587, 0.7359], ["O", 0.7602, 0.4124, 0.8031], ["O", 0.279, 0.3185, 0.793], ["O", 0.1697, 0.8748, 0.8586], ["O", 0.9929, 0.1755, 0.9247], ["Al", 0.2129, 0.3567, 0.8893], ["O", 0.8516, 0.992, 0.8115], ["O", 0.8257, 0.6872, 0.6505], ["Si", 0.5793, 0.934, 0.9381], ["O", 0.3728, 0.6529, 0.753], ["O", 0.5758, 0.229, 0.7147], ["O", 0.0249, 0.1728, 0.6974], ["Si", 0.332, 0.0295, 0.7846], ["Al", 0.1705, 0.6564, 0.9448], ["Al", 0.5032, 0.3611, 0.6726], ["O", 0.6502, 0.3138, 0.9638], ["O", 0.6722, 0.8562, 0.6528], ["Al", 0.7631, 0.4393, 0.8413], ["O", 0.6546, 0.8639, 0.9601], ["O", 0.3004, 0.6639, 0.6514], ["Al", 0.752, 0.0222, 0.7828], ["O", 0.8518, 0.2131, 0.9661], ["O", 0.1533, 0.8049, 0.6507], ["O", 0.864, 0.9191, 0.9012], ["O", 0.0239, 0.2765, 0.8128], ["O", 0.5975, 0.4438, 0.8527], ["Al", 0.4209, 0.2213, 0.7297], ["Si", 0.3286, 0.1813, 0.9264], ["Al", 0.9816, 0.21, 0.7341], ["O", 0.5149, 0.3859, 0.7534], ["O", 0.9055, 0.3217, 0.712], ["O", 0.3334, 0.1948, 0.6504], ["Al", 0.1404, 0.6528, 0.6692]]}, "definitions": "The barrier for holes is the channel's valence edge less the insulator's, and that for electrons is the insulator's conduction edge less the channel's. By our own rule, the glass's valence edge passes over one filled level for every 20 anions, which in oxides usually puts it 0.2 to 0.7 eV under the highest, and with nitrogen can put it further. Its conduction edge passes over up to as many empty levels that are spread over fewer than ten atoms.", "run_times": ["r²SCAN and HSE06 on the channel's crystal (8 atoms): 8 s on 16 vCPUs (Intel Xeon).", "melt, quench and vibrations of the glass with PET-MAD, 6 runs (117 atoms): 1,820 to 1,961 s each on 4 vCPUs (AMD EPYC).", "r²SCAN relaxation of the glass in the DFT code, 6 runs (117 atoms): 81 to 266 s each on 16 vCPUs (AMD EPYC).", "levels of the glass in the DFT code, once with HSE06 and twice with dielectric-dependent PBE0, 6 runs (117 atoms): 115 to 319 s each on 16 vCPUs (AMD EPYC).", "melt and quench of the insulator on the channel with PET-MAD, 10 runs (297 atoms): 975 to 6,351 s each on 16 vCPUs (AMD EPYC, Intel Xeon).", "r²SCAN relaxation of the stack in the DFT code, 10 runs (393 atoms): 176 to 672 s each on 16 vCPUs (AMD EPYC, Intel Xeon)."]}